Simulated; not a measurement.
{"formula": "Cs2NiF6", "space_group": "Fm-3m", "property": "electric field gradients and quadrupole couplings", "method": {"name": "r²SCAN+U (U = 2.4 eV on Ni)", "program": "dft", "known_error": "In our tests on 74 crystals, none a known magnet or with a U, 83 quadrupole couplings lay typically 10% from the measured ones, but small ones can be far off, and in four salts with nearly degenerate d orbitals Fe's Mössbauer splittings were mostly 1.6 to 3 times too large."}, "notes": ["The gradients are for atoms at rest. Vzz is the tensor's principal value of largest size.", "The remaining notes are on the crystal's structure and ground state.", "In a compound of low-spin Fe, Co or Ni without moments, the gap in r²SCAN+U can be too wide as well as too narrow."], "structure": {"cell": {"a": 8.896}, "sites": [["Cs", "8c", 0.25, 0.25, 0.25], ["Ni", "4a", 0, 0, 0], ["F", "24e", 0.2003, 0, 0]], "relaxed_in": "r²SCAN+U (U = 2.4 eV on Ni)", "starting_structure": "a calculated one from the Materials Project"}, "values": {"sites": {"Cs": {"Vzz_1e21_V_per_m2": 0.0}, "Ni": {"Vzz_1e21_V_per_m2": 0.0}, "F": {"Vzz_1e21_V_per_m2": 21.6, "asymmetry": 0.0, "Vzz_axis": "along ⟨100⟩ (towards a neighbouring Ni)"}}}, "ground_state": {"method": "r²SCAN+U", "program": "dft", "energy_above_hull_meV_per_atom": 0, "magnetic_order": "none"}, "notes_on_the_results": {"notes": ["Among the atoms of F, Vzz lies along 3 different directions.", "By Löwdin's projections, F's p orbital along the axis of Vzz holds 1.64 electrons, and the two across it 1.94 each on average. These counts move charge from anions to cations, so they compare only between sites with like neighbours, and to about 0.03 electron. In our tests such counts followed large changes of a gradient, but not always those of about 10%."]}, "run_times": {"this_property": ["r²SCAN+U single point with electric field gradients (9 atoms, 6×6×6 k-mesh): 9 s on 4 vCPUs (AMD EPYC).", "r²SCAN+U single point (9 atoms, 6×6×6 k-mesh): 10 s on 4 vCPUs (AMD EPYC).", "Together these used 76 vCPU-seconds."]}}